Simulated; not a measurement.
{"material": "amorphous BeO on SiGe", "family": "amorphous insulators on silicon, germanium and other cubic channels", "design": {"channel": "SiGe", "host": "Be", "guest": null, "share": 0.4, "nitrogen": 0}, "what": "one periodic stack of amorphous BeO and SiGe(001), with two interfaces", "formula": "Be88Ge44O104Si44", "method": "A stack is periodic, with two abrupt interfaces on SiGe(001), and has no native oxide, interlayer, hydrogen or fixed charge. The insulator has just enough extra anions to take the electrons of the faces' cut bonds. The channel is an unstrained, ordered cell of eight atoms, and not a random alloy. The insulator was melted and quenched between the faces by the learned potential PET-MAD, with every mass set to 25 u, under restraints that keep the channel whole, its back bonds free of anions, the anions apart and the film unpolarised. Then r²SCAN relaxed it for up to about eight steps at one k-point, with the channel's inner planes held, and lined up the two sides by the potentials at their atoms. The insulator's edges are medians over 6 cells of the glass alone, which PET-MAD quenched and r²SCAN relaxed. They are from PBE0 with 1/ε∞ of exact exchange, in one snapshot of PET-MAD's zero-point and 300 K vibrations. The channel's edges are HSE06's at r²SCAN's lattice, with the valence edge raised as spin–orbit coupling raises r²SCAN's. The code is our DFT code, but for the channel's lattice and spin–orbit shift and the glass's ε∞, which are VASP's.", "check_against_measurements": {"summary": "This method failed its check, against internal photoemission from one group on 12 channels and photoemission from seven groups on silicon. Between channels, a change in the insulator's conduction edge over the channel's valence edge was 0.68 eV off (root mean square), where 0.5 was allowed and predicting no change gives 0.70. A change of insulator was 0.69 eV off for electrons, against 0.64, and 0.87 for holes, against 0.92. Without silica, both were about twice as far off as predicting no change. Against internal photoemission, the conduction edges of insulators other than silica lay 0.5 eV too low on silicon, on average, and 0.5 eV too high on germanium. Barriers for holes were 0.7 eV too high on average, and Al₂O₃'s and HfO₂'s on silicon 0.9 to 2.3 eV too high. Nine of the alloy channels weren't compared, SiGe among them. The channel's gap, which the barrier for electrons subtracts, is unchecked, as are the density, the permittivity and the bonds.", "properties": {}}, "caveats": ["The potential feels no long-range field, and it sets where the ions near the interface end up, and so the interface's dipole. Melting eight pairs again in r²SCAN moved their mean barriers by up to 0.7 eV, and the standard errors leave that out.", "A stack has a gap if r²SCAN gives it over 0.3 eV at its one k-point. The others are averaged in, and the mean is unsound if they are the majority.", "By our own rule, a cell is partly crystallised if its cations' strongest Bragg peak is over half a perfect crystal's. Glassy ones have 0.15 to 0.4 of it, and some lie between.", "The hybrid's gaps of these glasses can miss those of real films by about 2 eV either way. Silica's is 9.9 eV against a measured 8.9 (Afanas'ev and Stesmans, 2000)."], "this_stack": {"electron_barrier_ev": 4.481, "hole_barrier_ev": 2.973, "r2scan_gap_at_one_k_point_ev": 0.026}, "mean_of_all_stacks": {"electron_barrier_ev": 3.646, "hole_barrier_ev": 3.808, "percent_with_a_gap": 80.0}, "partly_crystallised": false, "strongest_bragg_peak_of_the_cations": 0.21, "mean_atom_of_the_channel_faces": {"bonds_to_insulator_anions": 1.875, "bonds_to_insulator_cations": 0.0, "bonds_along_the_face": 0.125, "share_with_under_four_bonds": 0.0}, "largest_force_left_ev_angstrom": 0.031, "quench_ps": 15.0, "structure_from_learned_potential": {"lattice_angstrom": [[11.106, 0.0, 0.0], [0.0, 11.106, 0.0], [0.0, 0.0, 30.854]], "sites_fractional": [["Si", 0.0089, 0.0068, 0.4537], ["Ge", 0.2215, 0.2196, 0.4555], ["Si", 0.0078, 0.5084, 0.452], ["Ge", 0.2261, 0.7278, 0.4492], ["Si", 0.5228, 0.0268, 0.4506], ["Ge", 0.7329, 0.2443, 0.4508], ["Si", 0.5277, 0.5106, 0.4489], ["Ge", 0.728, 0.7247, 0.4496], ["Si", 0.1189, 0.3727, 0.4086], ["Ge", 0.3755, 0.1223, 0.4064], ["Si", 0.1205, 0.8799, 0.4061], ["Ge", 0.3829, 0.6209, 0.4071], ["Si", 0.6239, 0.377, 0.4019], ["Ge", 0.8828, 0.127, 0.4083], ["Si", 0.6193, 0.8783, 0.4074], ["Ge", 0.8795, 0.6214, 0.4049], ["Si", 0.0025, 0.2507, 0.3614], ["Ge", 0.2484, 0.9992, 0.3604], ["Si", 0.0018, 0.7516, 0.3609], ["Ge", 0.2481, 0.497, 0.3623], ["Si", 0.4986, 0.2497, 0.3602], ["Ge", 0.7502, 0.0009, 0.3624], ["Si", 0.5019, 0.7515, 0.3613], ["Ge", 0.7501, 0.5013, 0.3589], ["Si", 0.1223, 0.125, 0.315], ["Ge", 0.3778, 0.375, 0.315], ["Si", 0.1223, 0.625, 0.315], ["Ge", 0.3778, 0.875, 0.315], ["Si", 0.6223, 0.125, 0.315], ["Ge", 0.8778, 0.375, 0.315], ["Si", 0.6223, 0.625, 0.315], ["Ge", 0.8778, 0.875, 0.315], ["Si", 0.0027, 0.0, 0.27], ["Ge", 0.2472, 0.25, 0.27], ["Si", 0.0027, 0.5, 0.27], ["Ge", 0.2472, 0.75, 0.27], ["Si", 0.5027, 0.0, 0.27], ["Ge", 0.7472, 0.25, 0.27], ["Si", 0.5027, 0.5, 0.27], ["Ge", 0.7472, 0.75, 0.27], ["Si", 0.1223, 0.375, 0.225], ["Ge", 0.3778, 0.125, 0.225], ["Si", 0.1223, 0.875, 0.225], ["Ge", 0.3778, 0.625, 0.225], ["Si", 0.6223, 0.375, 0.225], ["Ge", 0.8778, 0.125, 0.225], ["Si", 0.6223, 0.875, 0.225], ["Ge", 0.8778, 0.625, 0.225], ["Si", 0.0027, 0.25, 0.18], ["Ge", 0.2472, 0.0, 0.18], ["Si", 0.0027, 0.75, 0.18], ["Ge", 0.2472, 0.5, 0.18], ["Si", 0.5027, 0.25, 0.18], ["Ge", 0.7472, 0.0, 0.18], ["Si", 0.5027, 0.75, 0.18], ["Ge", 0.7472, 0.5, 0.18], ["Si", 0.1223, 0.125, 0.135], ["Ge", 0.3778, 0.375, 0.135], ["Si", 0.1223, 0.625, 0.135], ["Ge", 0.3778, 0.875, 0.135], ["Si", 0.6223, 0.125, 0.135], ["Ge", 0.8778, 0.375, 0.135], ["Si", 0.6223, 0.625, 0.135], ["Ge", 0.8778, 0.875, 0.135], ["Si", 0.0065, 0.9994, 0.0911], ["Ge", 0.2566, 0.2461, 0.0875], ["Si", 0.011, 0.4935, 0.0924], ["Ge", 0.2533, 0.7478, 0.0889], ["Si", 0.5067, 0.0009, 0.0911], ["Ge", 0.7438, 0.2569, 0.0925], ["Si", 0.5052, 0.5007, 0.0872], ["Ge", 0.7465, 0.7517, 0.09], ["Si", 0.1311, 0.3755, 0.045], ["Ge", 0.409, 0.1355, 0.0423], ["Si", 0.1344, 0.8852, 0.046], ["Ge", 0.3918, 0.6343, 0.0411], ["Si", 0.635, 0.3821, 0.0417], ["Ge", 0.8818, 0.1345, 0.0532], ["Si", 0.6254, 0.8824, 0.0451], ["Ge", 0.8976, 0.6351, 0.0533], ["Si", 0.9777, 0.2738, 0.0062], ["Ge", 0.2793, 0.0005, 0.0025], ["Si", 0.0342, 0.7355, 0.0067], ["Ge", 0.2425, 0.518, 0.9994], ["Si", 0.5895, 0.2079, 0.9977], ["Ge", 0.7378, 0.0364, 0.0073], ["Si", 0.4873, 0.7919, 0.9956], ["Ge", 0.7916, 0.5075, 0.0043], ["Be", 0.9987, 0.1559, 0.7374], ["Be", 0.6618, 0.7877, 0.7456], ["Be", 0.8819, 0.3203, 0.8967], ["Be", 0.9797, 0.144, 0.8154], ["Be", 0.2556, 0.2502, 0.5539], ["Be", 0.4929, 0.4839, 0.8141], ["O", 0.9109, 0.3508, 0.5746], ["Be", 0.5708, 0.3093, 0.8385], ["O", 0.0731, 0.7532, 0.8385], ["Be", 0.3038, 0.3227, 0.6992], ["O", 0.1556, 0.7863, 0.7564], ["Be", 0.8776, 0.9077, 0.7243], ["Be", 0.5998, 0.9172, 0.8755], ["Be", 0.4633, 0.1483, 0.5688], ["O", 0.4821, 0.3992, 0.8624], ["Be", 0.2619, 0.5134, 0.9009], ["Be", 0.0172, 0.5759, 0.6614], ["O", 0.2302, 0.0877, 0.9596], ["Be", 0.2619, 0.5636, 0.6916], ["O", 0.4962, 0.2282, 0.6178], ["Be", 0.6411, 0.7837, 0.6625], ["O", 0.3136, 0.2059, 0.6722], ["Be", 0.4974, 0.9548, 0.618], ["O", 0.6944, 0.1641, 0.6635], ["Be", 0.1073, 0.0227, 0.8759], ["Be", 0.8128, 0.3208, 0.7412], ["Be", 0.9405, 0.0397, 0.6002], ["O", 0.1015, 0.6188, 0.4678], ["O", 0.2492, 0.99, 0.8796], ["O", 0.6322, 0.4166, 0.8051], ["O", 0.9864, 0.5511, 0.6132], ["O", 0.1173, 0.2598, 0.5478], ["Be", 0.0239, 0.8135, 0.5831], ["O", 0.6155, 0.6536, 0.5663], ["O", 0.1436, 0.5814, 0.8882], ["O", 0.6117, 0.8294, 0.7922], ["O", 0.2762, 0.4597, 0.9506], ["Be", 0.4702, 0.9407, 0.5377], ["Be", 0.1403, 0.3143, 0.7704], ["Be", 0.8483, 0.4041, 0.5261], ["O", 0.5577, 0.832, 0.6259], ["Be", 0.0707, 0.7307, 0.7894], ["Be", 0.3611, 0.9592, 0.7572], ["Be", 0.5347, 0.1071, 0.7689], ["O", 0.387, 0.1952, 0.8911], ["O", 0.7124, 0.9817, 0.8524], ["Be", 0.6584, 0.2523, 0.5401], ["Be", 0.0409, 0.2095, 0.6544], ["O", 0.9395, 0.441, 0.4894], ["Be", 0.1309, 0.3147, 0.8857], ["O", 0.9089, 0.5914, 0.6909], ["O", 0.0564, 0.2105, 0.7802], ["Be", 0.8223, 0.1117, 0.6748], ["Be", 0.8705, 0.4817, 0.597], ["O", 0.6084, 0.5682, 0.9063], ["O", 0.3743, 0.4388, 0.788], ["Be", 0.8383, 0.7167, 0.7888], ["O", 0.7411, 0.6274, 0.8059], ["O", 0.9657, 0.6484, 0.7714], ["Be", 0.1014, 0.1157, 0.9399], ["Be", 0.7297, 0.5129, 0.9152], ["Be", 0.9452, 0.9392, 0.8088], ["O", 0.305, 0.2631, 0.5021], ["Be", 0.1695, 0.7411, 0.6483], ["Be", 0.9245, 0.9027, 0.9378], ["Be", 0.9833, 0.5042, 0.7711], ["O", 0.6745, 0.0622, 0.7715], ["Be", 0.2517, 0.5061, 0.7934], ["Be", 0.6273, 0.6991, 0.8243], ["Be", 0.9036, 0.1001, 0.9335], ["O", 0.5174, 0.2477, 0.5368], ["Be", 0.4083, 0.1017, 0.6929], ["Be", 0.909, 0.8057, 0.51], ["O", 0.918, 0.6181, 0.8872], ["O", 0.128, 0.6332, 0.9926], ["O", 0.6007, 0.2349, 0.9477], ["Be", 0.8106, 0.1055, 0.7694], ["Be", 0.3671, 0.1538, 0.6271], ["O", 0.8666, 0.8227, 0.9016], ["Be", 0.4917, 0.5292, 0.8845], ["O", 0.7618, 0.5127, 0.6292], ["O", 0.401, 0.013, 0.6496], ["O", 0.8268, 0.9728, 0.683], ["O", 0.1468, 0.6209, 0.6726], ["Be", 0.3708, 0.9307, 0.871], ["Be", 0.277, 0.5064, 0.5604], ["Be", 0.3536, 0.7234, 0.536], ["O", 0.9139, 0.9944, 0.7634], ["O", 0.5021, 0.2457, 0.7914], ["O", 0.9457, 0.904, 0.6089], ["O", 0.2976, 0.0285, 0.7199], ["Be", 0.8089, 0.618, 0.6565], ["Be", 0.2729, 0.1172, 0.9005], ["O", 0.0888, 0.1584, 0.6982], ["O", 0.2674, 0.2713, 0.7459], ["O", 0.9555, 0.7801, 0.9666], ["O", 0.3758, 0.8806, 0.9841], ["O", 0.9218, 0.1507, 0.6342], ["O", 0.0063, 0.7482, 0.5379], ["O", 0.566, 0.7588, 0.9554], ["O", 0.6254, 0.1257, 0.463], ["O", 0.3408, 0.6364, 0.7226], ["Be", 0.6027, 0.3259, 0.7699], ["Be", 0.6773, 0.5148, 0.5904], ["O", 0.311, 0.3833, 0.5858], ["O", 0.3788, 0.5947, 0.5517], ["Be", 0.1707, 0.6643, 0.8507], ["O", 0.6755, 0.3122, 0.7304], ["Be", 0.2969, 0.9492, 0.6764], ["Be", 0.6945, 0.2601, 0.9089], ["O", 0.8411, 0.1672, 0.8157], ["Be", 0.8805, 0.693, 0.9286], ["O", 0.7488, 0.3029, 0.5046], ["O", 0.5506, 0.4511, 0.5862], ["Be", 0.38, 0.3064, 0.7771], ["Be", 0.6696, 0.9581, 0.8028], ["O", 0.9993, 0.1895, 0.9648], ["O", 0.1044, 0.3158, 0.6296], ["O", 0.3729, 0.5997, 0.8878], ["Be", 0.7247, 0.6353, 0.5337], ["Be", 0.8603, 0.215, 0.5849], ["Be", 0.4626, 0.3483, 0.5923], ["O", 0.2459, 0.3828, 0.873], ["O", 0.4473, 0.8115, 0.5513], ["O", 0.5762, 0.755, 0.7077], ["Be", 0.2328, 0.3724, 0.6311], ["O", 0.5105, 0.6189, 0.8238], ["O", 0.7615, 0.3851, 0.9039], ["O", 0.932, 0.9173, 0.4826], ["Be", 0.4665, 0.8639, 0.8001], ["O", 0.3879, 0.8203, 0.7577], ["O", 0.321, 0.1492, 0.5793], ["O", 0.0952, 0.109, 0.4814], ["Be", 0.4451, 0.729, 0.7236], ["O", 0.4491, 0.0082, 0.79], ["O", 0.8678, 0.8213, 0.8235], ["O", 0.7827, 0.741, 0.5049], ["O", 0.2422, 0.75, 0.5062], ["Be", 0.5062, 0.5612, 0.5625], ["Be", 0.5069, 0.1302, 0.8858], ["Be", 0.3908, 0.6766, 0.8442], ["Be", 0.6381, 0.2012, 0.6216], ["O", 0.6258, 0.2023, 0.8662], ["O", 0.2632, 0.6397, 0.8104], ["O", 0.2841, 0.4344, 0.6735], ["O", 0.9381, 0.1099, 0.5565], ["O", 0.831, 0.1815, 0.9009], ["Be", 0.6285, 0.2031, 0.7037], ["O", 0.4525, 0.9742, 0.4908], ["Be", 0.368, 0.3252, 0.8776], ["O", 0.0223, 0.0232, 0.8362], ["Be", 0.7593, 0.1293, 0.8552], ["Be", 0.0826, 0.6151, 0.5875], ["O", 0.8651, 0.1932, 0.7268], ["O", 0.8226, 0.0017, 0.9599], ["Be", 0.4366, 0.3116, 0.5047], ["Be", 0.0477, 0.3267, 0.5829], ["O", 0.8003, 0.781, 0.7429], ["O", 0.1214, 0.4523, 0.7772], ["O", 0.7809, 0.5158, 0.5496], ["O", 0.6234, 0.6085, 0.4697], ["Be", 0.9153, 0.7019, 0.7219], ["Be", 0.28, 0.7205, 0.7629], ["Be", 0.2225, 0.1521, 0.7121], ["Be", 0.5486, 0.7691, 0.5822], ["O", 0.4044, 0.8198, 0.8435], ["Be", 0.1146, 0.8241, 0.7117], ["O", 0.1513, 0.5547, 0.5505], ["O", 0.6467, 0.782, 0.8732], ["O", 0.7932, 0.5871, 0.9547], ["Be", 0.0196, 0.523, 0.8891], ["Be", 0.6036, 0.7033, 0.9127], ["O", 0.2111, 0.8486, 0.6747], ["O", 0.9804, 0.8184, 0.7], ["O", 0.4944, 0.9919, 0.889], ["O", 0.8852, 0.3794, 0.9925], ["Be", 0.044, 0.1563, 0.5303], ["Be", 0.8731, 0.8643, 0.6541], ["Be", 0.1193, 0.6669, 0.5197], ["O", 0.7187, 0.2142, 0.5818], ["O", 0.5183, 0.0199, 0.5743], ["Be", 0.7503, 0.4937, 0.795], ["O", 0.4674, 0.4321, 0.4858], ["O", 0.0173, 0.0054, 0.9223], ["O", 0.1399, 0.1768, 0.8945], ["O", 0.774, 0.7536, 0.6519], ["O", 0.0054, 0.3807, 0.8899], ["Be", 0.7793, 0.8525, 0.8638], ["O", 0.8607, 0.4303, 0.7699], ["O", 0.1291, 0.7424, 0.6025], ["O", 0.5117, 0.1435, 0.719], ["Be", 0.948, 0.7443, 0.8623]]}, "structure_after_r2scan": {"lattice_angstrom": [[11.106, 0.0, 0.0], [0.0, 11.106, 0.0], [0.0, 0.0, 30.854]], "sites_fractional": [["Si", 0.0027, 0.0022, 0.4512], ["Ge", 0.2121, 0.2186, 0.4544], ["Si", 0.9987, 0.5038, 0.4502], ["Ge", 0.217, 0.7225, 0.448], ["Si", 0.5169, 0.0219, 0.4482], ["Ge", 0.7269, 0.2384, 0.448], ["Si", 0.5211, 0.5053, 0.4476], ["Ge", 0.72, 0.7226, 0.448], ["Si", 0.1125, 0.369, 0.4075], ["Ge", 0.3686, 0.1228, 0.4061], ["Si", 0.1179, 0.8759, 0.4051], ["Ge", 0.376, 0.6183, 0.407], ["Si", 0.6197, 0.3737, 0.4008], ["Ge", 0.8784, 0.1251, 0.4066], ["Si", 0.6143, 0.8739, 0.4055], ["Ge", 0.8733, 0.6214, 0.404], ["Si", 0.999, 0.2477, 0.3602], ["Ge", 0.246, 0.9965, 0.3599], ["Si", 0.9984, 0.7493, 0.3602], ["Ge", 0.2444, 0.4933, 0.3619], ["Si", 0.4948, 0.2475, 0.3597], ["Ge", 0.7468, 0.9975, 0.3616], ["Si", 0.4971, 0.7473, 0.3607], ["Ge", 0.7467, 0.4985, 0.3583], ["Si", 0.1223, 0.125, 0.315], ["Ge", 0.3778, 0.375, 0.315], ["Si", 0.1223, 0.625, 0.315], ["Ge", 0.3778, 0.875, 0.315], ["Si", 0.6223, 0.125, 0.315], ["Ge", 0.8778, 0.375, 0.315], ["Si", 0.6223, 0.625, 0.315], ["Ge", 0.8778, 0.875, 0.315], ["Si", 0.0027, 0.0, 0.27], ["Ge", 0.2472, 0.25, 0.27], ["Si", 0.0027, 0.5, 0.27], ["Ge", 0.2472, 0.75, 0.27], ["Si", 0.5027, 0.0, 0.27], ["Ge", 0.7472, 0.25, 0.27], ["Si", 0.5027, 0.5, 0.27], ["Ge", 0.7472, 0.75, 0.27], ["Si", 0.1223, 0.375, 0.225], ["Ge", 0.3778, 0.125, 0.225], ["Si", 0.1223, 0.875, 0.225], ["Ge", 0.3778, 0.625, 0.225], ["Si", 0.6223, 0.375, 0.225], ["Ge", 0.8778, 0.125, 0.225], ["Si", 0.6223, 0.875, 0.225], ["Ge", 0.8778, 0.625, 0.225], ["Si", 0.0027, 0.25, 0.18], ["Ge", 0.2472, 0.0, 0.18], ["Si", 0.0027, 0.75, 0.18], ["Ge", 0.2472, 0.5, 0.18], ["Si", 0.5027, 0.25, 0.18], ["Ge", 0.7472, 0.0, 0.18], ["Si", 0.5027, 0.75, 0.18], ["Ge", 0.7472, 0.5, 0.18], ["Si", 0.1223, 0.125, 0.135], ["Ge", 0.3778, 0.375, 0.135], ["Si", 0.1223, 0.625, 0.135], ["Ge", 0.3778, 0.875, 0.135], ["Si", 0.6223, 0.125, 0.135], ["Ge", 0.8778, 0.375, 0.135], ["Si", 0.6223, 0.625, 0.135], ["Ge", 0.8778, 0.875, 0.135], ["Si", 0.0036, 0.0008, 0.0909], ["Ge", 0.254, 0.2471, 0.0874], ["Si", 0.0079, 0.4956, 0.0915], ["Ge", 0.249, 0.7487, 0.0885], ["Si", 0.5025, 0.0016, 0.0905], ["Ge", 0.742, 0.2585, 0.0922], ["Si", 0.5023, 0.5011, 0.0868], ["Ge", 0.7444, 0.7517, 0.09], ["Si", 0.1225, 0.3703, 0.044], ["Ge", 0.3989, 0.1329, 0.0409], ["Si", 0.1246, 0.881, 0.045], ["Ge", 0.3838, 0.6312, 0.0404], ["Si", 0.6274, 0.378, 0.0407], ["Ge", 0.8752, 0.1305, 0.0519], ["Si", 0.6194, 0.8779, 0.045], ["Ge", 0.8891, 0.6316, 0.0511], ["Si", 0.9675, 0.2692, 0.0037], ["Ge", 0.2679, 0.9957, 0.0014], ["Si", 0.0245, 0.7316, 0.0038], ["Ge", 0.2312, 0.5143, 0.9979], ["Si", 0.5775, 0.203, 0.9977], ["Ge", 0.7262, 0.0332, 0.0068], ["Si", 0.4794, 0.7896, 0.9951], ["Ge", 0.7818, 0.5012, 0.0028], ["Be", 0.9725, 0.1346, 0.7354], ["Be", 0.6394, 0.7727, 0.7431], ["Be", 0.8593, 0.3099, 0.895], ["Be", 0.9552, 0.1327, 0.8132], ["Be", 0.2394, 0.2468, 0.5518], ["Be", 0.4677, 0.47, 0.8114], ["O", 0.8932, 0.3393, 0.5717], ["Be", 0.5493, 0.2984, 0.8365], ["O", 0.0519, 0.743, 0.836], ["Be", 0.2838, 0.3062, 0.6974], ["O", 0.1321, 0.776, 0.7536], ["Be", 0.8546, 0.8956, 0.7208], ["Be", 0.5783, 0.9051, 0.873], ["Be", 0.4474, 0.1408, 0.5649], ["O", 0.4598, 0.3883, 0.86], ["Be", 0.2403, 0.5033, 0.8984], ["Be", 0.9954, 0.5611, 0.6591], ["O", 0.213, 0.0751, 0.9574], ["Be", 0.2394, 0.5484, 0.6901], ["O", 0.4762, 0.2208, 0.6137], ["Be", 0.6194, 0.7697, 0.6599], ["O", 0.2901, 0.1926, 0.6683], ["Be", 0.4773, 0.9431, 0.6156], ["O", 0.6711, 0.1524, 0.6602], ["Be", 0.0835, 0.0096, 0.8733], ["Be", 0.7887, 0.3071, 0.7385], ["Be", 0.9206, 0.0275, 0.5972], ["O", 0.0935, 0.6133, 0.4654], ["O", 0.2256, 0.9779, 0.8757], ["O", 0.6087, 0.4038, 0.8021], ["O", 0.968, 0.5369, 0.6105], ["O", 0.1012, 0.2555, 0.5452], ["Be", 0.0067, 0.8031, 0.5809], ["O", 0.5999, 0.6413, 0.5628], ["O", 0.1208, 0.5695, 0.8859], ["O", 0.5875, 0.8162, 0.7892], ["O", 0.2654, 0.4551, 0.9489], ["Be", 0.4596, 0.9328, 0.5349], ["Be", 0.1148, 0.2996, 0.7672], ["Be", 0.8352, 0.3947, 0.5233], ["O", 0.5376, 0.8198, 0.6229], ["Be", 0.0501, 0.7173, 0.787], ["Be", 0.3369, 0.9464, 0.7543], ["Be", 0.5113, 0.0937, 0.7656], ["O", 0.3652, 0.1826, 0.8865], ["O", 0.6897, 0.9699, 0.8493], ["Be", 0.6451, 0.2364, 0.5358], ["Be", 0.0174, 0.1953, 0.6527], ["O", 0.9274, 0.4348, 0.4865], ["Be", 0.1081, 0.3038, 0.8837], ["O", 0.8864, 0.5778, 0.688], ["O", 0.0315, 0.196, 0.7773], ["Be", 0.7984, 0.0986, 0.6721], ["Be", 0.8523, 0.4685, 0.5947], ["O", 0.5854, 0.5582, 0.9045], ["O", 0.3491, 0.4239, 0.7854], ["Be", 0.8158, 0.7042, 0.786], ["O", 0.7169, 0.6152, 0.8022], ["O", 0.944, 0.6359, 0.7686], ["Be", 0.084, 0.1038, 0.9379], ["Be", 0.7059, 0.5017, 0.9144], ["Be", 0.9226, 0.9274, 0.8057], ["O", 0.291, 0.2697, 0.5006], ["Be", 0.1481, 0.7262, 0.6467], ["Be", 0.9054, 0.8923, 0.9356], ["Be", 0.9594, 0.4911, 0.7682], ["O", 0.6511, 0.0472, 0.7678], ["Be", 0.2267, 0.4923, 0.7903], ["Be", 0.6038, 0.6857, 0.8219], ["Be", 0.8848, 0.0903, 0.9313], ["O", 0.5075, 0.2242, 0.5287], ["Be", 0.3843, 0.0891, 0.6896], ["Be", 0.8971, 0.804, 0.5077], ["O", 0.8966, 0.6082, 0.8841], ["O", 0.123, 0.6333, 0.9901], ["O", 0.5834, 0.2236, 0.9469], ["Be", 0.7858, 0.0928, 0.7665], ["Be", 0.346, 0.141, 0.6231], ["O", 0.8443, 0.8132, 0.8995], ["Be", 0.4699, 0.5209, 0.8809], ["O", 0.7423, 0.4976, 0.6259], ["O", 0.3776, 0.0003, 0.6458], ["O", 0.8031, 0.9593, 0.6793], ["O", 0.1253, 0.6044, 0.6698], ["Be", 0.3468, 0.9176, 0.8674], ["Be", 0.2596, 0.4991, 0.5593], ["Be", 0.3415, 0.7151, 0.5338], ["O", 0.895, 0.9835, 0.7595], ["O", 0.4787, 0.2318, 0.7885], ["O", 0.9246, 0.8918, 0.6055], ["O", 0.2753, 0.015, 0.7164], ["Be", 0.7859, 0.6034, 0.6541], ["Be", 0.2511, 0.1056, 0.8956], ["O", 0.0642, 0.1397, 0.6958], ["O", 0.2434, 0.2542, 0.7433], ["O", 0.9423, 0.7704, 0.9635], ["O", 0.3685, 0.8782, 0.9837], ["O", 0.8996, 0.1388, 0.631], ["O", 0.995, 0.7453, 0.5342], ["O", 0.5542, 0.7528, 0.9541], ["O", 0.6272, 0.1136, 0.4578], ["O", 0.3182, 0.6234, 0.7199], ["Be", 0.5781, 0.313, 0.767], ["Be", 0.6594, 0.5018, 0.587], ["O", 0.2911, 0.377, 0.5859], ["O", 0.3624, 0.5861, 0.5499], ["Be", 0.1477, 0.6528, 0.8486], ["O", 0.651, 0.3002, 0.7274], ["Be", 0.2741, 0.936, 0.6732], ["Be", 0.6725, 0.2481, 0.9075], ["O", 0.8166, 0.1545, 0.8125], ["Be", 0.8611, 0.6828, 0.9258], ["O", 0.7396, 0.2916, 0.5021], ["O", 0.5314, 0.4392, 0.583], ["Be", 0.3558, 0.291, 0.775], ["Be", 0.645, 0.9454, 0.8], ["O", 0.9837, 0.182, 0.9626], ["O", 0.083, 0.3015, 0.6279], ["O", 0.3496, 0.5894, 0.8846], ["Be", 0.713, 0.6278, 0.5315], ["Be", 0.8425, 0.2035, 0.5828], ["Be", 0.4378, 0.3478, 0.5964], ["O", 0.2241, 0.372, 0.8724], ["O", 0.4389, 0.8017, 0.5464], ["O", 0.5544, 0.7396, 0.7049], ["Be", 0.2105, 0.3589, 0.6308], ["O", 0.4867, 0.6049, 0.8213], ["O", 0.7388, 0.374, 0.903], ["O", 0.9207, 0.9132, 0.4786], ["Be", 0.4427, 0.8512, 0.7969], ["O", 0.3649, 0.8078, 0.7542], ["O", 0.3037, 0.1415, 0.5748], ["O", 0.0875, 0.1047, 0.4793], ["Be", 0.423, 0.7151, 0.721], ["O", 0.4253, 0.9954, 0.7867], ["O", 0.8454, 0.8093, 0.8206], ["O", 0.7712, 0.7373, 0.5036], ["O", 0.2304, 0.7447, 0.5049], ["Be", 0.49, 0.5494, 0.5586], ["Be", 0.4844, 0.1167, 0.8817], ["Be", 0.3671, 0.6651, 0.8411], ["Be", 0.6185, 0.191, 0.618], ["O", 0.6039, 0.1907, 0.8642], ["O", 0.237, 0.6261, 0.807], ["O", 0.265, 0.4195, 0.6725], ["O", 0.9255, 0.0994, 0.5538], ["O", 0.8107, 0.1704, 0.8985], ["Be", 0.6051, 0.191, 0.7005], ["O", 0.446, 0.9699, 0.4881], ["Be", 0.3462, 0.3143, 0.8754], ["O", 0.9976, 0.0116, 0.8337], ["Be", 0.7371, 0.1176, 0.8527], ["Be", 0.0653, 0.6017, 0.586], ["O", 0.8404, 0.1793, 0.7235], ["O", 0.8058, 0.9939, 0.9587], ["Be", 0.428, 0.3056, 0.5027], ["Be", 0.029, 0.3158, 0.5813], ["O", 0.778, 0.7692, 0.74], ["O", 0.0974, 0.438, 0.7732], ["O", 0.7653, 0.5056, 0.5459], ["O", 0.6178, 0.6043, 0.4663], ["Be", 0.8932, 0.689, 0.7189], ["Be", 0.2561, 0.7088, 0.7598], ["Be", 0.1974, 0.1367, 0.7099], ["Be", 0.5347, 0.7575, 0.579], ["O", 0.3783, 0.8069, 0.8395], ["Be", 0.0908, 0.8148, 0.7091], ["O", 0.1351, 0.5477, 0.5481], ["O", 0.6245, 0.7699, 0.8705], ["O", 0.7738, 0.5783, 0.9524], ["Be", 0.9967, 0.5117, 0.8863], ["Be", 0.5842, 0.6937, 0.9111], ["O", 0.1877, 0.836, 0.672], ["O", 0.9576, 0.8051, 0.6962], ["O", 0.4712, 0.9785, 0.8852], ["O", 0.8801, 0.3779, 0.9895], ["Be", 0.0312, 0.1489, 0.5285], ["Be", 0.8513, 0.8505, 0.651], ["Be", 0.1072, 0.6629, 0.5183], ["O", 0.7014, 0.2017, 0.5785], ["O", 0.5003, 0.0109, 0.5726], ["Be", 0.7264, 0.4811, 0.7917], ["O", 0.4653, 0.4282, 0.4858], ["O", 0.9976, 0.9951, 0.9199], ["O", 0.1195, 0.1662, 0.8921], ["O", 0.7518, 0.7385, 0.6483], ["O", 0.9825, 0.3696, 0.887], ["Be", 0.7573, 0.841, 0.8612], ["O", 0.8364, 0.4179, 0.7666], ["O", 0.1086, 0.7293, 0.6007], ["O", 0.4882, 0.1311, 0.7153], ["Be", 0.9269, 0.7335, 0.8595]]}, "definitions": "The barrier for holes is the channel's valence edge less the insulator's, and that for electrons is the insulator's conduction edge less the channel's. By our own rule, the glass's valence edge passes over one filled level for every 20 anions, which in oxides usually puts it 0.2 to 0.7 eV under the highest, and with nitrogen can put it further. Its conduction edge passes over up to as many empty levels that are spread over fewer than ten atoms.", "run_times": ["r²SCAN and HSE06 on the channel's crystal in our DFT code (8 atoms): 40 s on 16 vCPUs (AMD EPYC).", "melt, quench and vibrations of the glass with PET-MAD, 6 runs (152 atoms): 3,662 to 5,825 s each on 4 vCPUs (AMD EPYC).", "r²SCAN relaxation of the glass in our DFT code, 6 runs (152 atoms): 61 to 230 s each on 16 vCPUs (AMD EPYC, Intel Xeon).", "levels of the glass in our DFT code, once with HSE06 and twice with dielectric-dependent PBE0, 6 runs (152 atoms): 126 to 235 s each on 16 vCPUs (AMD EPYC, Intel Xeon).", "melt and quench of the insulator on the channel with PET-MAD, 10 runs (280 atoms): 759 to 4,358 s each on 16 vCPUs (AMD EPYC, Intel Xeon).", "r²SCAN relaxation of the stack in our DFT code, 10 runs (280 atoms): 106 to 469 s each on 16 vCPUs (AMD EPYC, Intel Xeon)."]}